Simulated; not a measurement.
{"formula": "Y8Si3AsTe4", "space_group": "R-3m", "property": "surface energy and work function", "of": {"face": "(1 0 -1 1)", "terminations": ["2 Y, with Si2Te2 at 1.64 Å beneath it as cut", "2 Y, with SiAsTe2 at 1.66 Å beneath it as cut"]}, "method": {"name": "r²SCAN+rVV10 on a slab", "program": "dft", "known_error": "In our r²SCAN tests, work functions were 0.2 eV too low on average and up to 0.7 (37 faces of 16 crystals), and five elements' mean surface energies within 21% of measurement; compounds' are untested."}, "notes": ["The surface stress is rough: in our test on one face of a metal, it went from 0.8 to 1.9 N/m with the mesh and the thickness.", "The cut parts a slightly buckled plane of atoms, and a face that ends in the whole plane can have very different values.", "The cut breaks 12.7 Y–Te (3.12 to 3.15 Å), 4.8 Y–Si (2.87 to 2.88 Å) and 1.6 Y–As (2.90 Å) bonds per nm², for the two new faces together.", "The slab's two sides differ, so its energy and stress are their means, and any pair of numbers is in the order of the terminations.", "The slab is bare and stoichiometric. A learned potential (PET-OMat) chose its cut and starting positions, from which r²SCAN+rVV10 relaxed it, with its middle held. A reconstruction may have been missed, and no other thickness was tried.", "The values leave out spin–orbit coupling."], "values": {"mean_surface_energy_J_per_m2": 1.49, "work_function_eV": [2.1, 2.06], "mean_tensile_surface_stress_averaged_over_directions_N_per_m": -0.3, "outer_atoms_move_out_from_slab_middle_A": [{"Y": -0.42}, {"Y": -0.48}]}, "structure": {"cell": {"a": 8.427, "c": 21.16}, "sites": [["Y", "6c", 0, 0, 0.2399], ["Y", "18h", 0.1648, 0.8352, 0.0939], ["Si", "9d", 0.5, 0, 0.5], ["As", "3b", 0, 0, 0.5], ["Te", "3a", 0, 0, 0], ["Te", "9e", 0.5, 0, 0]], "relaxed_in": "r²SCAN+rVV10", "starting_structure": "a calculated one from the Alexandria database", "slab": {"atoms": 32, "thickness_A": 13.8, "surface_cell": {"a": 8.43, "b": 8.57, "gamma": 119.5}}}, "ground_state": {"method": "r²SCAN+rVV10", "program": "dft", "energy_above_hull_meV_per_atom": 0, "magnetic_order": "none"}, "run_times": {"this_property": ["The learned potential PET-OMat, first guess at the structure, which DFT may not use (16 atoms): 8 s on 4 vCPUs (AMD EPYC).", "The learned potential PET-OMat, screening and relaxations of candidate slabs, 3 runs (at most 112 atoms): from 28 s (1 face) to 2.3 min (13 faces) on 16 vCPUs, summing to 4.2 min.", "r²SCAN+rVV10 relaxation in a fixed cell, 3 runs (32 atoms, 25 k-points, cell with vacuum): from 39 s (4 steps) to 79 s (5 steps) on 16 vCPUs, summing to 2.6 min.", "r²SCAN+rVV10 single point, 6 runs: from 30 s (16 atoms, 490 k-points) to 66 s (16 atoms, 539 k-points) on 16 vCPUs, summing to 4.6 min.", "Together these used 3.1 vCPU-hours.", "These runs were for 3 cuts of its faces together."]}}